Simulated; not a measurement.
{"formula": "C18H14F4I2N2S2", "space_group": "P-1", "property": "orbital make-up of the electronic states", "method": {"name": "r²SCAN+rVV10, with Löwdin's projections of the states", "program": "our DFT code", "known_error": "In our tests on 61 crystals, our DFT code and VASP agreed within 0.05 eV on a centre and 1 point on a share nine times in ten, but another choice of orbitals often changes a share by 10 to 60% of itself, and typically moves a centre by 0.1 eV, or by 0.3 for an early metal's d and 0.7 for a metal's p."}, "notes": ["Our DFT code projects the states on free atoms' orbitals, made orthogonal by Löwdin's method, and our own script averages over energy, so counts and shares are approximate.", "A shell's centre is the mean energy of the middle 80% of its filled states, over all its element's atoms, and its marks are the means around their 10% and 90% points. Its count includes its share of the bonds, so a formally empty shell has one too.", "What a shell has below the lowest energy that is counted, as in the 2s bands of N, O and F, is left out, so its count can be short.", "Energies are from the valence-band top, and states are counted down to −12 eV. A shell may have gaps between its marks, so its centre is a mean and needn't be a level. Weight in a distant band can pull a mark far out, and the centre too.", "The shares of the highest filled and the lowest empty state are means over any states that are degenerate with them. Those within 0.3 eV can differ, since a flatter band nearby can outweigh that state.", "The rest of the states lies in shells that aren't named, such as most elements' outer s, or in no orbital, as between the atoms.", "These states are calculated without spin–orbit coupling, which would split I 5p.", "The remaining notes are on the crystal's structure and ground state.", "In a crystal of molecules, the gap in r²SCAN+rVV10 was typically 35 to 45% narrower than by G₀W₀ in our tests."], "values": {"filled_shells": {"C 2p": {"electrons_per_atom": 2.7, "centre_eV": -4.71, "lower_mark_eV": -9.1, "upper_mark_eV": -0.8}, "H 1s": {"electrons_per_atom": 0.7, "centre_eV": -5.12, "lower_mark_eV": -8.9, "upper_mark_eV": -2.9}, "N 2p": {"electrons_per_atom": 3.6, "centre_eV": -3.69, "lower_mark_eV": -9.0, "upper_mark_eV": -0.6}, "S 3p": {"electrons_per_atom": 3.8, "centre_eV": -3.16, "lower_mark_eV": -7.4, "upper_mark_eV": -0.3}, "I 5p": {"electrons_per_atom": 4.9, "centre_eV": -1.28, "lower_mark_eV": -4.1, "upper_mark_eV": -0.7}, "F 2p": {"electrons_per_atom": 5.2, "centre_eV": -6.31, "lower_mark_eV": -9.7, "upper_mark_eV": -4.0}}, "shares_within_0.3_eV_of_the_valence_band_top_percent": {"C 2p": 63, "S 3p": 21, "N 2p": 9, "I 5p": 6, "H 1s": 1, "the rest": 1}, "shares_within_0.3_eV_of_the_conduction_band_bottom_percent": {"C 2p": 47, "I 5p": 27, "S 3p": 6, "N 2p": 5, "H 1s": 2, "F 2p": 1, "the rest": 13}, "shares_of_the_highest_filled_state_percent": {"C 2p": 89, "N 2p": 4, "S 3p": 4, "H 1s": 1, "I 5p": 1, "the rest": 1}, "shares_of_the_lowest_empty_state_percent": {"I 5p": 43, "C 2p": 28, "N 2p": 4, "S 3p": 4, "F 2p": 2, "H 1s": 1, "the rest": 18}}, "structure": {"cell": {"a": 6.742, "b": 7.607, "c": 10.502, "alpha": 80.87, "beta": 79.14, "gamma": 86.14}, "sites": [["C", "2i", 0.1032, 0.4766, 0.4597], ["C", "2i", 0.1931, 0.1653, 0.1777], ["C", "2i", 0.2345, 0.0859, 0.0549], ["C", "2i", 0.2869, 0.8802, 0.9229], ["C", "2i", 0.2927, 0.033, 0.8263], ["C", "2i", 0.3125, 0.7111, 0.885], ["C", "2i", 0.3229, 0.019, 0.6933], ["C", "2i", 0.3424, 0.6973, 0.7528], ["C", "2i", 0.3473, 0.8495, 0.6577], ["H", "2i", 0.0436, 0.1294, 0.2328], ["H", "2i", 0.198, 0.31, 0.1584], ["H", "2i", 0.3035, 0.1138, 0.2395], ["H", "2i", 0.3087, 0.594, 0.9592], ["H", "2i", 0.3244, 0.1366, 0.62], ["H", "2i", 0.3678, 0.8348, 0.555], ["H", "2i", 0.3622, 0.5669, 0.7223], ["N", "2i", 0.2545, 0.9158, 0.05], ["S", "2i", 0.255, 0.2205, 0.9029], ["I", "2i", 0.1815, 0.6695, 0.2818], ["F", "2i", 0.0981, 0.3121, 0.4283], ["F", "2i", 0.2465, 0.4712, 0.535]], "relaxed_in": "r²SCAN+rVV10", "starting_structure": "a measured one from the Crystallography Open Database"}, "ground_state": {"method": "r²SCAN+rVV10", "program": "our DFT code", "energy_above_hull_meV_per_atom": 279, "magnetic_order": "none"}, "run_times": {"this_property": ["Our DFT code, r²SCAN+rVV10 single point with density of states (42 atoms, 48 k-points, 432-point k-mesh for the density of states): 1.7 min on 16 vCPUs (AMD EPYC)."]}}